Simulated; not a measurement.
{"material": "amorphous Ga₀.₉Zr₀.₁O₁.₅₅ on GaSb", "family": "amorphous insulators on silicon, germanium and other cubic channels", "design": {"channel": "GaSb", "host": "Ga", "guest": "Zr", "share": 0.1, "nitrogen": 0}, "what": "one cell of amorphous Ga₀.₉Zr₀.₁O₁.₅₅", "formula": "Ga42Zr5O73", "method": "Quenched from the melt with the learned potential PET-MAD, which also gave the vibrations, and relaxed with its cell in r²SCAN (our DFT code). The gap with vibrations is from one snapshot, so its difference from the gap at rest is noisy. A gap is at Γ. It passes over one filled level for every 20 anions, and up to as many empty ones that are spread over fewer than ten atoms. The optical permittivity is from r²SCAN in VASP.", "check_against_measurements": {"summary": "This method failed its check, against internal photoemission from one group on 12 channels and photoemission from seven groups on silicon. Between channels, a change in the insulator's conduction edge over the channel's valence edge was 0.68 eV off (root mean square), where 0.5 was allowed and predicting no change gives 0.70. A change of insulator was 0.69 eV off for electrons, against 0.64, and 0.87 for holes, against 0.92. Without silica, both were about twice as far off as predicting no change. Against internal photoemission, the conduction edges of insulators other than silica lay 0.5 eV too low on silicon, on average, and 0.5 eV too high on germanium. Barriers for holes were 0.7 eV too high on average, and Al₂O₃'s and HfO₂'s on silicon 0.9 to 2.3 eV too high. Nine of the alloy channels weren't compared, SiGe among them. The channel's gap, which the barrier for electrons subtracts, is unchecked, as are the density, the permittivity and the bonds.", "properties": {}}, "caveats": ["By our own rule, a cell is partly crystallised if its cations' strongest Bragg peak is over half a perfect crystal's. Glassy ones have 0.15 to 0.4 of it, and some lie between.", "The hybrid's gaps of these glasses can miss those of real films by about 2 eV either way. Silica's is 9.9 eV against a measured 8.9 (Afanas'ev and Stesmans, 2000)."], "quench_ps": 15.3, "partly_crystallised": false, "density_g_cm3": 5.278, "optical_permittivity_zz": 3.649, "gap_ev": {"r2scan": 2.83, "hse06": 3.951, "dielectric_dependent_pbe0": 4.925, "dielectric_dependent_pbe0_with_vibrations": 4.864}, "cations": {"Ga": {"anions_around": 4.5, "median_bond_angstrom": 1.879}, "Zr": {"anions_around": 6.6, "median_bond_angstrom": 2.122}}, "largest_force_left_ev_angstrom": 0.048, "structure_from_learned_potential": {"lattice_angstrom": [[11.279, 0.0, 0.0], [0.0, 11.279, 0.0], [0.0, 0.0, 11.279]], "sites_fractional": [["Ga", 0.1203, 0.1038, 0.0562], ["O", 0.5721, 0.5945, 0.2484], ["Ga", 0.8107, 0.985, 0.1176], ["O", 0.6798, 0.4721, 0.8347], ["O", 0.6621, 0.871, 0.4462], ["O", 0.7758, 0.0727, 0.9712], ["O", 0.1386, 0.6688, 0.5182], ["Ga", 0.4106, 0.3792, 0.5184], ["O", 0.1484, 0.2377, 0.4335], ["Ga", 0.2811, 0.6109, 0.4623], ["O", 0.339, 0.3495, 0.8885], ["Zr", 0.9677, 0.5984, 0.4785], ["O", 0.7562, 0.1485, 0.7119], ["O", 0.8891, 0.8597, 0.0262], ["Ga", 0.549, 0.4378, 0.2668], ["O", 0.3881, 0.8468, 0.9043], ["O", 0.6941, 0.8638, 0.1512], ["O", 0.0935, 0.7916, 0.2401], ["O", 0.384, 0.7062, 0.0945], ["O", 0.2342, 0.9018, 0.4443], ["O", 0.8691, 0.2055, 0.3713], ["O", 0.7671, 0.332, 0.5786], ["O", 0.0471, 0.2282, 0.9676], ["O", 0.2519, 0.4803, 0.088], ["O", 0.5085, 0.0459, 0.0405], ["Ga", 0.6125, 0.8942, 0.2887], ["Ga", 0.4909, 0.9696, 0.8965], ["O", 0.1155, 0.0591, 0.2757], ["Ga", 0.4425, 0.6853, 0.2473], ["Ga", 0.6589, 0.7858, 0.7789], ["Ga", 0.173, 0.8229, 0.5667], ["Zr", 0.0932, 0.3896, 0.0491], ["Ga", 0.2177, 0.217, 0.5768], ["O", 0.5648, 0.3139, 0.7329], ["O", 0.7937, 0.6955, 0.8368], ["O", 0.8154, 0.521, 0.3996], ["Ga", 0.6987, 0.4555, 0.4977], ["Ga", 0.0159, 0.0368, 0.6533], ["O", 0.9558, 0.0959, 0.1218], ["O", 0.6409, 0.9413, 0.8359], ["O", 0.1731, 0.7204, 0.0135], ["Ga", 0.6365, 0.1582, 0.0321], ["Ga", 0.714, 0.2202, 0.3071], ["O", 0.2463, 0.6168, 0.7581], ["Ga", 0.2605, 0.4467, 0.7736], ["O", 0.4526, 0.9857, 0.541], ["O", 0.945, 0.9929, 0.8077], ["O", 0.1344, 0.3326, 0.2318], ["Ga", 0.884, 0.2198, 0.0299], ["O", 0.885, 0.4021, 0.7661], ["Ga", 0.3429, 0.003, 0.6638], ["O", 0.8877, 0.0254, 0.5266], ["O", 0.7288, 0.138, 0.1674], ["O", 0.0326, 0.8716, 0.6296], ["Ga", 0.7354, 0.3074, 0.7536], ["Ga", 0.5442, 0.488, 0.7314], ["Ga", 0.1352, 0.6381, 0.8754], ["Ga", 0.283, 0.8446, 0.0274], ["Ga", 0.1957, 0.9131, 0.2937], ["Ga", 0.4053, 0.0619, 0.1766], ["O", 0.293, 0.6417, 0.3026], ["O", 0.3968, 0.6894, 0.542], ["Ga", 0.4557, 0.2441, 0.8321], ["Ga", 0.6617, 0.426, 0.9905], ["Ga", 0.0077, 0.3514, 0.6689], ["O", 0.8533, 0.6836, 0.2037], ["O", 0.9771, 0.1966, 0.6287], ["O", 0.6355, 0.1762, 0.4416], ["O", 0.3956, 0.4568, 0.6612], ["O", 0.6119, 0.7419, 0.9574], ["O", 0.751, 0.2881, 0.9553], ["O", 0.0269, 0.754, 0.8415], ["O", 0.0212, 0.547, 0.0973], ["O", 0.0487, 0.5405, 0.3194], ["O", 0.5399, 0.037, 0.2787], ["O", 0.2751, 0.4482, 0.447], ["O", 0.5152, 0.4966, 0.0246], ["O", 0.6687, 0.5501, 0.6306], ["O", 0.2852, 0.8501, 0.6868], ["Ga", 0.8221, 0.1794, 0.5439], ["O", 0.1479, 0.9597, 0.984], ["Zr", 0.8604, 0.4968, 0.2136], ["Ga", 0.935, 0.8004, 0.28], ["Ga", 0.5041, 0.8255, 0.5107], ["O", 0.546, 0.4252, 0.4375], ["O", 0.8716, 0.9515, 0.2774], ["Zr", 0.1681, 0.6244, 0.1702], ["Ga", 0.2176, 0.1994, 0.2798], ["O", 0.5333, 0.7936, 0.6764], ["O", 0.4378, 0.3409, 0.2042], ["O", 0.9059, 0.77, 0.4398], ["O", 0.1906, 0.0724, 0.6472], ["O", 0.7613, 0.5384, 0.063], ["O", 0.4795, 0.811, 0.3406], ["O", 0.1734, 0.3346, 0.6866], ["O", 0.2635, 0.1624, 0.1111], ["O", 0.4703, 0.6139, 0.8148], ["Ga", 0.8015, 0.5494, 0.7472], ["Ga", 0.3935, 0.3845, 0.0533], ["O", 0.1179, 0.4756, 0.8815], ["O", 0.3074, 0.923, 0.1714], ["Ga", 0.8083, 0.8856, 0.5106], ["O", 0.4186, 0.0845, 0.7942], ["Ga", 0.4827, 0.1088, 0.4304], ["O", 0.3827, 0.2212, 0.5449], ["Ga", 0.7806, 0.0257, 0.8114], ["Ga", 0.0131, 0.8935, 0.9256], ["Ga", 0.1209, 0.3961, 0.3899], ["Ga", 0.3823, 0.714, 0.7124], ["O", 0.786, 0.8522, 0.6729], ["O", 0.3544, 0.1284, 0.3231], ["O", 0.9176, 0.6226, 0.6508], ["O", 0.7027, 0.3742, 0.2437], ["O", 0.5298, 0.2715, 0.9811], ["Ga", 0.4798, 0.6509, 0.9741], ["Zr", 0.7652, 0.7216, 0.0422], ["O", 0.0214, 0.4318, 0.525], ["Ga", 0.9248, 0.7739, 0.7162], ["Ga", 0.9578, 0.0922, 0.2974], ["O", 0.9214, 0.3506, 0.126]]}, "structure_after_r2scan": {"lattice_angstrom": [[11.051, 0.039, 0.307], [0.039, 11.511, 0.065], [0.307, 0.065, 11.268]], "sites_fractional": [["Ga", 0.1172, 0.1044, 0.0464], ["O", 0.5772, 0.6007, 0.235], ["Ga", 0.8158, 0.9884, 0.1107], ["O", 0.6791, 0.478, 0.8359], ["O", 0.6627, 0.8694, 0.4463], ["O", 0.7714, 0.0766, 0.969], ["O", 0.1409, 0.6715, 0.5256], ["Ga", 0.4149, 0.3808, 0.5189], ["O", 0.1538, 0.242, 0.4387], ["Ga", 0.2864, 0.6108, 0.4669], ["O", 0.3245, 0.3482, 0.8913], ["Zr", 0.977, 0.6006, 0.4741], ["O", 0.7479, 0.1471, 0.7083], ["O", 0.8898, 0.8625, 0.0167], ["Ga", 0.5505, 0.4481, 0.2667], ["O", 0.3883, 0.8503, 0.9041], ["O", 0.6919, 0.8691, 0.144], ["O", 0.0965, 0.7893, 0.2384], ["O", 0.375, 0.6993, 0.0968], ["O", 0.2472, 0.8896, 0.4401], ["O", 0.8674, 0.2096, 0.368], ["O", 0.762, 0.331, 0.5742], ["O", 0.0508, 0.2335, 0.9677], ["O", 0.2609, 0.4762, 0.0897], ["O", 0.5115, 0.0399, 0.0461], ["Ga", 0.6191, 0.8983, 0.2902], ["Ga", 0.4892, 0.9722, 0.9024], ["O", 0.1029, 0.0487, 0.301], ["Ga", 0.4468, 0.6942, 0.245], ["Ga", 0.6567, 0.7887, 0.7795], ["Ga", 0.1778, 0.8223, 0.5686], ["Zr", 0.1009, 0.387, 0.0504], ["Ga", 0.2237, 0.2175, 0.5775], ["O", 0.5627, 0.3161, 0.7481], ["O", 0.7944, 0.6989, 0.831], ["O", 0.8232, 0.5251, 0.395], ["Ga", 0.7039, 0.4592, 0.4956], ["Ga", 0.0224, 0.0398, 0.6507], ["O", 0.9562, 0.091, 0.1173], ["O", 0.6425, 0.9394, 0.8387], ["O", 0.1697, 0.7197, 0.011], ["Ga", 0.6308, 0.1624, 0.0355], ["Ga", 0.7155, 0.2307, 0.304], ["O", 0.2443, 0.6139, 0.7538], ["Ga", 0.2527, 0.4443, 0.774], ["O", 0.4518, 0.9857, 0.5433], ["O", 0.9477, 0.9999, 0.8037], ["O", 0.135, 0.3282, 0.2336], ["Ga", 0.8805, 0.2218, 0.0421], ["O", 0.8803, 0.397, 0.7581], ["Ga", 0.3435, 0.9993, 0.6746], ["O", 0.8835, 0.0259, 0.4999], ["O", 0.7306, 0.15, 0.1642], ["O", 0.0289, 0.8794, 0.6187], ["Ga", 0.7333, 0.3061, 0.747], ["Ga", 0.5416, 0.4859, 0.7371], ["Ga", 0.132, 0.6403, 0.8762], ["Ga", 0.2747, 0.8459, 0.0258], ["Ga", 0.1913, 0.9078, 0.2979], ["Ga", 0.404, 0.0523, 0.182], ["O", 0.2992, 0.6418, 0.3072], ["O", 0.4005, 0.69, 0.5447], ["Ga", 0.4424, 0.2413, 0.8393], ["Ga", 0.6775, 0.4368, 0.9925], ["Ga", 0.0035, 0.3429, 0.6559], ["O", 0.8518, 0.6871, 0.1983], ["O", 0.9703, 0.1899, 0.6184], ["O", 0.6352, 0.1766, 0.4405], ["O", 0.3968, 0.4523, 0.6638], ["O", 0.6074, 0.7361, 0.9603], ["O", 0.7432, 0.2904, 0.9658], ["O", 0.0337, 0.7609, 0.8303], ["O", 0.0305, 0.543, 0.1086], ["O", 0.0735, 0.5463, 0.3236], ["O", 0.5426, 0.0374, 0.2814], ["O", 0.2811, 0.4512, 0.4517], ["O", 0.5198, 0.4886, 0.0258], ["O", 0.6697, 0.5482, 0.6302], ["O", 0.2814, 0.8493, 0.6919], ["Ga", 0.8074, 0.1777, 0.5368], ["O", 0.15, 0.9614, 0.9757], ["Zr", 0.8628, 0.5033, 0.2082], ["Ga", 0.9326, 0.7985, 0.2727], ["Ga", 0.5015, 0.827, 0.5107], ["O", 0.5515, 0.4352, 0.4365], ["O", 0.8609, 0.9446, 0.2718], ["Zr", 0.1828, 0.6215, 0.1704], ["Ga", 0.2031, 0.1871, 0.2831], ["O", 0.5325, 0.7939, 0.6786], ["O", 0.4421, 0.3462, 0.2171], ["O", 0.9076, 0.7673, 0.4352], ["O", 0.1938, 0.0744, 0.6488], ["O", 0.7727, 0.5472, 0.0563], ["O", 0.4832, 0.8129, 0.339], ["O", 0.1691, 0.3323, 0.686], ["O", 0.2547, 0.1507, 0.1165], ["O", 0.4649, 0.6108, 0.819], ["Ga", 0.8013, 0.5494, 0.7431], ["Ga", 0.3998, 0.3761, 0.0633], ["O", 0.1121, 0.4812, 0.8865], ["O", 0.3058, 0.9179, 0.1696], ["Ga", 0.8094, 0.8822, 0.5081], ["O", 0.4146, 0.0836, 0.7998], ["Ga", 0.479, 0.1087, 0.4294], ["O", 0.3906, 0.2241, 0.5417], ["Ga", 0.7795, 0.0296, 0.8114], ["Ga", 0.0181, 0.8973, 0.9135], ["Ga", 0.1323, 0.3967, 0.3869], ["Ga", 0.3815, 0.7127, 0.7158], ["O", 0.788, 0.8561, 0.67], ["O", 0.3473, 0.1222, 0.3242], ["O", 0.9214, 0.6238, 0.6486], ["O", 0.7072, 0.3829, 0.243], ["O", 0.5036, 0.2556, 0.9901], ["Ga", 0.4783, 0.6394, 0.9778], ["Zr", 0.763, 0.7288, 0.0406], ["O", 0.0195, 0.4323, 0.5193], ["Ga", 0.9242, 0.7721, 0.7131], ["Ga", 0.9419, 0.0706, 0.3341], ["O", 0.9219, 0.3548, 0.1231]]}, "run_times": ["r²SCAN and HSE06 on the channel's crystal in our DFT code (8 atoms): 64 s on 16 vCPUs (AMD EPYC).", "melt, quench and vibrations of the glass with PET-MAD, 6 runs (120 atoms): 2,066 to 2,532 s each on 4 vCPUs (AMD EPYC).", "r²SCAN relaxation of the glass in our DFT code, 6 runs (120 atoms): 149 to 357 s each on 16 vCPUs (AMD EPYC, Intel Xeon).", "levels of the glass in our DFT code, once with HSE06 and twice with dielectric-dependent PBE0, 6 runs (120 atoms): 392 to 522 s each on 16 vCPUs (AMD EPYC).", "melt and quench of the insulator on the channel with PET-MAD, 10 runs (281 atoms): 713 to 1,673 s each on 16 vCPUs (AMD EPYC, Intel Xeon).", "r²SCAN relaxation of the stack in our DFT code, 10 runs (281 atoms): 298 to 769 s each on 16 vCPUs (AMD EPYC, Intel Xeon)."]}